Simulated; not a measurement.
{"formula": "C6H3N2SBr", "space_group": "P-1", "property": "point defect", "of": {"defect": "N vacancy", "site": ["N", "2i", 0.3053, 0.7253, 0.9374]}, "method": {"name": "r²SCAN+rVV10 supercell at one k-point, searched from several starting structures in PBEsol, corrected for its size, and set against HSE06's band edges", "program": "VASP 6.6.1, with our DFT code for the band edges and the permittivity, and pydefect 0.10.1 for the correction", "known_error": "Seven anion vacancies' levels were 0.6 eV from measured ones on average; formation energies were 0.5 eV off for Schottky and Frenkel pairs, nearly all in halides, and a like calculation of neutral oxygen vacancies was 0.8 eV off."}, "notes": ["Charges from +3 to −1 were calculated, in a supercell of 104 atoms whose images lie 11.3 Å apart. There, at one mean-value k-point, away from Γ, VASP relaxed 15 defect structures with PBEsol, and then, with r²SCAN+rVV10, the best at each charge that the defect held. A relaxation stops, often at its first step in the second functional, once it is predicted to gain under 4 meV more in the first or 8 meV in the second, and that gain is counted. One that runs out of steps may have up to 50 meV left. The size correction (after Kumagai and Oba) uses a static permittivity of 2.6 to 4.1 by axis. Of two sites it is on the one that is lowest at a charge of +1, by 0.09 eV in PBEsol. Its other charges were started only there, and on another site its levels may differ.", "The remaining notes are on the crystal's structure and ground state.", "In a crystal of molecules, the gap in r²SCAN+rVV10 was typically 35 to 45% narrower than by G₀W₀ in our tests."], "caution": "Some of these results are doubtful; see the notes after them.", "values": {"host_band_gap_eV": 3.25, "stable_charges": [1, 0, -1], "transition_levels": [{"charges": "+1/0", "above_valence_band_eV": 0.06, "below_conduction_band_eV": 3.19}, {"charges": "0/-1", "above_valence_band_eV": 2.56, "below_conduction_band_eV": 0.69}], "formation_energy_with_fermi_level_at_valence_band_top_eV": {"+1": 2.27, "0": 2.33, "-1": 4.89}, "formation_energy_with_fermi_level_in_mid_gap_eV": 2.33, "growth_for_these_energies": {"chemical_potentials_from_elements_at_0_K_eV": {"N": 0.0}, "in_equilibrium_with": ["the phases into which the crystal would decompose, in its place", "elemental S", "solid S₂Br₂ from the Materials Project"]}, "unpaired_electrons": {"+1": 0, "0": 1, "-1": 0}, "capture_of_a_carrier": {"charge_before": -1, "captures": "hole", "zero_phonon_line_eV": 2.56, "relaxation_energy_eV": 0.22, "mean_phonon_energy_meV": 83, "huang_rhys_factor": null, "classical_barrier_to_nonradiative_capture_eV": 6.2, "emission_peak_if_radiative_eV": 2.34, "emission_width_at_300_K_eV": 0.33}}, "structure": {"cell": {"a": 6.982, "b": 7.142, "c": 7.582, "alpha": 68.84, "beta": 76.25, "gamma": 69.36}, "sites": [["C", "2i", 0.1661, 0.0702, 0.2378], ["C", "2i", 0.1914, 0.2553, 0.0927], ["C", "2i", 0.2012, 0.8892, 0.1953], ["C", "2i", 0.2539, 0.2609, 0.9057], ["C", "2i", 0.2625, 0.8874, 0.0043], ["C", "2i", 0.2908, 0.0762, 0.8589], ["H", "2i", 0.1224, 0.0733, 0.3839], ["H", "2i", 0.1641, 0.3949, 0.1322], ["H", "2i", 0.2769, 0.4016, 0.7961], ["N", "2i", 0.3053, 0.7253, 0.9374], ["N", "2i", 0.3563, 0.0499, 0.6852], ["S", "2i", 0.378, 0.8088, 0.7125], ["Br", "2i", 0.1789, 0.6375, 0.3869]], "relaxed_in": "r²SCAN+rVV10", "starting_structure": "a measured one from the Crystallography Open Database"}, "ground_state": {"method": "r²SCAN+rVV10", "program": "our DFT code", "energy_above_hull_meV_per_atom": 332, "magnetic_order": "none"}, "notes_on_the_results": {"notes": ["Aligned by the mean electrostatic potential, HSE06's valence-band top lies 0.34 eV below r²SCAN+rVV10's, and its conduction-band bottom 0.36 eV above r²SCAN+rVV10's, whose gap is 2.55 eV with the supercell's settings. Unless it is said below, a deep level stays put while those edges move, so its depth changes by that edge's shift.", "At a charge of +1, its nearest C (at first 1.34 Å away) moves about 0.3 Å outwards, and its nearest S (at first 1.61 Å away) moves about 0.5 Å inwards. At a charge of 0, with one unpaired electron and 43% of the atoms' spin on one N, its nearest C (at first 1.34 Å away) moves about 0.1 Å outwards, and its nearest S (at first 1.61 Å away) moves about 0.5 Å inwards. At a charge of −1, its nearest C (at first 1.34 Å away) moves about 0.05 Å inwards, and its nearest S (at first 1.61 Å away) moves about 0.55 Å inwards.", "By these energies the crystal can't form from Br₂, H₂ and N₂ at 1000 K and 1 bar (−1.08 eV for Br, −0.71 eV for H and −1.03 eV for N), so, of the growths that its competing phases allow, the one that needs the least of those gases is taken, whether or not it is the best. These energies put the crystal 327 meV per atom above its competing phases of other formulas, so it is taken as level with them, which narrows the chemical potentials' range or fixes them.", "At a charge of −1 the defect can capture a hole from the valence-band top, which frees 2.56 eV. The atoms then move, by 4.1 amu^½ Å in mass-weighted distance, and give 0.22 eV to phonons, so the emission peaks at 2.34 eV. Of that relaxation, 0.02 eV is the correction for the cell's size, mostly for the ions' polarisation beyond it. The motion and its forces are only those within the cell. By the forces that set off that motion, the phonons' mean energy is 83 meV, and so the Huang–Rhys factor is 2.7. That makes the band 0.32 eV wide at half its height in the cold, and 0.33 eV at 300 K. The two states' parabolas cross 6.2 eV up, which is the classical barrier to capture without light. Any error in HSE06's gap passes into these energies. Stiff modes rule the phonons' mean energy, and far softer ones the atoms' motion, so that Huang–Rhys factor can't be trusted. In our tests in GaN, this method's emission peaks were 0.15 to 0.9 eV too low.", "No growth is in equilibrium with so unstable a crystal. Its own atoms' chemical potentials are on average 0.33 eV higher than those that are used, and one element's may be many times that, which would shift the formation energies, but not the levels.", "The level (+1/0) lies inside r²SCAN's own valence band, and would leave the gap if it moved with that edge to HSE06's. The level (+1/0) lies so near the valence-band top that the charge +1 may not be stable. HSE06 often makes so wide a gap too narrow, by a few tenths of an eV or, in the widest, by over 2 eV, so levels may lie further from one edge or both than is given, and one just inside the true gap may be missed. The edges' error also passes into the formation energies of charged states, and of those with a shallow or localised carrier."]}, "run_times": {"this_property": ["Our DFT code, r²SCAN single point, 2 runs (26 atoms): 5 s (36 k-points) and 12 s (120 k-points) on 16 vCPUs (AMD EPYC).", "Our DFT code, r²SCAN single point with band energies, 4 runs (26 atoms): from 7 s (36 k-points, bands at 44 k-points) to 12 s (36 k-points, bands at 145 k-points) on 16 vCPUs, summing to 36 s.", "Our DFT code, HSE06 single point with band energies (26 atoms, 36 k-points, bands at 3 k-points): 2.4 min on 16 vCPUs (Intel Xeon).", "Our DFT code, r²SCAN DFPT Γ-point phonons, permittivity and Born charges with their ground state (26 atoms, 48 k-points, further k-points of its own for the field's response): 69 s on 16 vCPUs (Intel Xeon).", "pydefect, finite-size charge corrections, 15 runs: 2 to 3 s each on 4 vCPUs (AMD EPYC), summing to 40 s.", "Its runs, timed or not, include those on the perfect crystal, and any on an element, but not those behind its hull of competing phases."]}}